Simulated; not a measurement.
{"property": "binding of a point defect to a dislocation", "host": "AlN", "host_structure": "wurtzite", "dislocation": "perfect basal screw dislocation", "burgers_vector": "1/3⟨11-20⟩, 3.11 Å long", "line": "⟨11-20⟩", "form": "shuffle set, in the middle of a six-membered ring (rings as seen along the line)", "defect": "O in place of N", "series": ["Substitutes for N, and its vacancy, at the perfect basal screw dislocation (shuffle set) in AlN, by defect", "O in place of N at the dislocations of AlN, by dislocation"], "definition": "The defect's energy in the perfect crystal less that at its best place found at the core, each over the same cell without it, so that a positive value means attraction. The defect is defined by the atoms added and removed, and may take any shape. The main value has the Fermi level at the middle of each method's own gap, and on each side the charge that HSE06 makes stable there, among those found. The cores' own bands keep their filling.", "cell": "A periodic cell of 576 atoms, 12.4 Å long along the line, has two straight dislocations of opposite sign. Each lies 15 Å from the nearest other, and the cell was strained to cancel its mean stress, except along the line. They were begun undissociated, and the cell is too small for widely split partials. One dislocation takes the defect.", "method": "Plane-wave PAW DFT in our DFT code, at 0 K, with no vibrations or spin–orbit coupling. Every run has a cutoff of 330 eV (the middle of its fade, and below the program's default for many elements) and Gaussian smearing of 0.01 eV. r²SCAN relaxed the structures, at its own lattice. The values in HSE06 and a dielectric-dependent r²SCAN hybrid (23.6% exact exchange, which is 1/ε∞ in r²SCAN) are single points on those. Each supercell's energy follows our DFT code's search for lower electronic states, magnetic ones included. The reference is a perfect supercell of 576 atoms with the same length along the line. Forces are under 0.02 eV/Å, at the k-point (¼, ¼, ¼). Charged cells have Kumagai and Oba's correction, with r²SCAN's static permittivity (a mean of 8.2), and the two cells are aligned by the potential at the atoms farthest from the cores. A charge counts only where our own test finds its carriers bound to the defect, and not spread through the cell or along a core. A carrier that only a hybrid's own relaxation would trap is missed.", "search": "At the core the learned potential PET-MAD made 58 relaxations, from unlike sites and from random leaps. At each charge of the main search another learned potential relaxed 35 starts. DFT relaxed 15 structures: the lowest of those and some sites picked for their strain or bonding, and at other charges its own lowest and some with a bond opened. The perfect crystal was searched likewise, with 10 in DFT.", "known_errors": "This kind of calculation missed its small check against measurements. In Si, r²SCAN binds neutral O 44% and neutral B 90% more strongly than measured, and neutral Au 53% more weakly, though measurements average over sites. A weaker check of sites, mostly against images of nitride alloys, passed with 9 of 10: in eight cases in GaN, AlN and diamond (four from one experiment) r²SCAN puts the solute on the observed side of the core, as its size alone would, and in GaN it picks the dislocation that gathers more Al, but not the one that gathers more Mg. Binding energies in other hosts, and the charge levels, are unchecked. In 15 repeats, a cell with 1.8 times the atoms changed r²SCAN's binding by 0.025 eV (3%) on average, and by up to 0.08 eV (20%) for a charged dopant in GaAs. In 5, a longer line changed it by 0.016 eV (1%) on average. In 29 random cases, two searches from different seeds, one twice as wide and neither with exchanges of atoms, gave main values within 0.05 eV in 25. For a vacancy and an interstitial in SiC they differed by 0.6 and 0.7 eV (19 and 66%). In 6 cases the energy at some charge differed by over 0.1 eV, so the other charges and the levels are less sure. On 67 bindings in 14 semiconductors, r²SCAN in VASP differed by 0.024 eV (2%) on average, and at most by 0.18 eV (43%), for Cu in InP. That leaves out five in which VASP ended in another spin state, and those in which it gave no value. In 58 tests of r²SCAN, PBEsol and RPBE on small cells, these settings gave forces within 0.5% of those at 600 eV with the default cores.", "charge": {"at_the_core": 1, "in_the_perfect_crystal": 1}, "binding_energy_eV": {"r²SCAN": 0.6, "HSE06": 0.59, "dielectric-dependent r²SCAN hybrid": 0.69}, "agreement": "All find attraction. They span 0.10 eV, or 16% of their mean size.", "by_charge": {"+1": {"r²SCAN at the core": "3 Al at 1.78–1.88 Å, 0.0 μB", "r²SCAN in the perfect crystal": "4 Al at 1.95–1.98 Å, 0.0 μB", "binding_eV": {"r²SCAN": 0.6, "HSE06": 0.59}}, "0": {"r²SCAN at the core": "3 Al at 1.76–1.81 Å, 1.0 μB", "r²SCAN in the perfect crystal": "4 Al at 1.85–2.03 Å, 1.0 μB", "binding_eV": {"r²SCAN": 1.96, "HSE06": 1.94}}, "−1": {"r²SCAN at the core": "3 Al at 1.74–1.88 Å, 0.0 μB", "r²SCAN in the perfect crystal": "3 Al at 1.74–1.83 Å, 0.0 μB", "binding_eV": {"r²SCAN": 2.84, "HSE06": 2.82}}, "−3": {"r²SCAN at the core": "leaves electrons in a band", "r²SCAN in the perfect crystal": "leaves electrons in a band"}}, "charge_levels": {"about": "Transitions between the charges that count, in eV above the perfect crystal's valence edge, so with no shallow, hydrogen-like ones. HSE06 has only the charges that r²SCAN makes stable, or nearly so, in or near its gap, at the core or in the crystal. The core's are given only within the window in which the clean core stays neutral, as judged by the clean array's bands and by opening a bond to trap two carriers, with like trials of one. Here it's narrowed by a deeper trap, which separate runs found by relaxing a guest's charged form without the guest.", "r²SCAN": {"crystal's_gap": 4.91, "in_the_perfect_crystal": {"+1/−1": 4.62}, "window": [0.28, 4.6], "at_the_core": {"+1/0": 3.35, "0/−1": 3.65}, "binding_eV_with_the_Fermi_level_at_the_window's_ends": [0.6, 2.8]}, "HSE06": {"crystal's_gap": 5.59, "in_the_perfect_crystal": {"+1/−1": 5.15}, "window": [0.27, 5.17], "at_the_core": {"+1/0": 3.98, "0/−1": 4.09}, "binding_eV_with_the_Fermi_level_at_the_window's_ends": [0.59, 2.82]}}, "by_place": {"about": "r²SCAN's binding at each unlike place that it relaxed, with the charge +1 there and in the perfect crystal.", "columns": ["x from the core's middle (Å)", "y", "the clean site's volume (% over the crystal's)", "nearest atoms", "binding (eV)"], "rows": [[-0.6, -1.6, 3.4, "3 Al at 1.78–1.88 Å", 0.6], [-2.0, 0.9, 1.0, "3 Al at 1.79–1.89 Å", 0.58], [2.0, -1.5, -1.5, "4 Al at 1.90–2.07 Å", 0.39], [0.8, 0.9, 4.6, "3 Al at 1.78–1.88 Å", 0.33], [1.0, 1.3, 4.6, "3 Al at 1.84–1.94 Å", 0.24], [-8.9, -6.4, -0.1, "4 Al at 1.96 Å", 0.04, "between the dislocations"]]}, "structures_in_r²SCAN": {"about": "Of the main states. Atoms are given in Å from the guest, with z along the line, and at the core y normal to (0001). The crystal's nearest neighbours are 1.89 Å apart. A Löwdin charge depends on its basis, and suits only a comparison of the two places.", "clean_core": {"period_ang": 3.11, "in_6.21_ang_of_line": {"rings_of_3_4_5_or_7_atoms": {}, "atoms_without_their_four_usual_neighbours": {}}, "shortest_and_longest_bonds_ang": {"Al–N": [1.84, 2.08]}, "least_and_greatest_bond_angle_deg": [91, 133]}, "at_the_core": {"ang_from_the_core's_middle": 1.7, "clean_site's_Voronoi_volume_percent_over_the_crystal's": 3.4, "clean_site's_neighbours": {"Al": 4}, "electron's_potential_energy_at_the_clean_site_over_the_far_atoms'_eV": 0.0, "nearest_atoms": "3 Al at 1.78–1.88 Å", "ang_off_its_site": 0.41, "host_atoms_that_moved_over_0.3_bonds": 0, "Lowdin_charge_e": -0.81, "moment_added_to_the_cell_muB": 0.0, "charge_correction_eV": 0.12, "atoms": ["O 0.00 0.00 0.00", "Al -1.15 0.73 1.16", "Al -0.16 -1.84 -0.06", "Al 1.65 0.69 0.56", "N 2.51 0.13 -1.06", "N -0.14 0.12 2.80", "N -1.18 2.53 0.35", "N 1.61 -2.37 0.28", "Al -1.36 0.91 -2.39", "N -1.13 -2.36 1.45", "N -1.11 -2.30 -1.65", "N -2.89 0.12 0.97", "Al 1.58 0.72 -2.64", "N 1.54 2.59 1.13", "N 2.58 0.10 2.07", "Al 2.53 -1.77 -1.23"]}, "in_the_perfect_crystal": {"nearest_atoms": "4 Al at 1.95–1.98 Å", "ang_off_its_site": 0.02, "host_atoms_that_moved_over_0.3_bonds": 0, "Lowdin_charge_e": -0.77, "moment_added_to_the_cell_muB": 0.0, "charge_correction_eV": 0.12, "atoms": ["O 0.00 0.00 0.00", "Al 0.93 0.62 -1.61", "Al 0.93 0.62 1.61", "Al -1.85 0.62 0.00", "Al 0.00 -1.98 0.00", "N -1.79 -2.46 0.00", "N 0.90 -2.46 1.55", "N 0.90 -2.46 -1.55", "N -1.78 2.49 0.00", "N 0.89 2.49 1.54", "N 0.89 2.49 -1.54", "N 2.68 0.01 -1.54", "N -2.67 0.01 -1.55", "N -2.67 0.01 1.55", "N 2.68 0.01 1.54", "N -0.01 0.01 3.09", "N -0.01 0.01 -3.09", "Al 0.00 3.12 0.00"]}}, "run_times": ["r²SCAN relaxation of the host alone in the dipole's cell, with a search for lower electronic states, in our DFT code (576 atoms): 324 s on 16 vCPUs (AMD EPYC).", "a search of a defect's sites and shapes, with the learned potential PET-MAD, 2 runs (576 atoms): 391 to 445 s each on 16 vCPUs (AMD EPYC).", "r²SCAN relaxation of the defect in the dipole's cell, with a search for lower electronic states, in our DFT code, 15 runs (576 atoms): 18 to 36 s each on one H100.", "relaxations with a learned potential, and not DFT, 8 runs (576 atoms): 4 to 20 s each on one shared H100.", "r²SCAN relaxation of the host after the guest has left, in the dipole's cell, with a search for lower electronic states, in our DFT code, 3 runs (576 atoms): 19 to 26 s each on one H100.", "HSE06 single point of the defect in the dipole's cell, with a search for lower electronic states, in our DFT code, 4 runs (576 atoms): 31 to 32 s each on one H100.", "HSE06 single point of the host alone in the dipole's cell, with a search for lower electronic states, in our DFT code (576 atoms): 27 s on one H200.", "r²SCAN relaxation of carriers that the clean core traps, in the dipole's cell, with a search for lower electronic states, in our DFT code, 4 runs (576 atoms): 396 to 1,771 s each on 16 vCPUs (AMD EPYC, Intel Xeon).", "HSE06 single point of carriers that the clean core traps, in the dipole's cell, with a search for lower electronic states, in our DFT code (576 atoms): 1,418 s on 32 vCPUs (AMD EPYC).", "dielectric-dependent r²SCAN hybrid single point of the defect in the dipole's cell, with a search for lower electronic states, in our DFT code (576 atoms): 42 s on one H100.", "dielectric-dependent r²SCAN hybrid single point of the host alone in the dipole's cell, with a search for lower electronic states, in our DFT code (576 atoms): 50 s on one H200.", "r²SCAN relaxation of the host alone in the perfect supercell, with a search for lower electronic states, in our DFT code (576 atoms): 280 s on 16 vCPUs (AMD EPYC).", "r²SCAN relaxation of the defect in the perfect supercell, with a search for lower electronic states, in our DFT code, 10 runs (576 atoms): 18 to 47 s each on one H100.", "HSE06 single point of the defect in the perfect supercell, with a search for lower electronic states, in our DFT code, 3 runs (576 atoms): 31 to 32 s each on one H100.", "HSE06 single point of the host alone in the perfect supercell, with a search for lower electronic states, in our DFT code (576 atoms): 33 s on one H100.", "dielectric-dependent r²SCAN hybrid single point of the defect in the perfect supercell, with a search for lower electronic states, in our DFT code (576 atoms): 41 s on one H100.", "dielectric-dependent r²SCAN hybrid single point of the host alone in the perfect supercell, with a search for lower electronic states, in our DFT code (576 atoms): 37 s on one H200."]}